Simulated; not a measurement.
{"formula": "MgCrFe2B4", "space_group": "Pmmm", "property": "relaxed structure and formation energy", "method": {"name": "r²SCAN", "program": "dft", "known_error": "On magnetic metals in our tests, it missed measured formation enthalpies by 0.08 eV per atom and volumes by 2% on average. Its competing phases and elements may have used any of our builds. Put on one zero, their energies agreed within 0.13 meV per atom in nine of ten, but about one magnetic run in fifty ended in another state."}, "notes": ["A learned potential took the relaxation's first steps, and DFT finished it. No distortion of lower symmetry was looked for, except any that an order of spins or orbitals brings, so the crystal may be unstable against one.", "The hull is built from a list of measured and predicted phases of these elements, in the same method. Most of those were relaxed by a learned potential and then loosely by DFT, which in a few left the potential's cell as it was.", "In our tests the cohesive energies of 22 transition metals missed by 0.4 eV per atom on average, and a compound carries its elements' errors in proportion.", "The states at the Fermi level are averaged over about 0.1 eV.", "A label such as B1 counts that element's sites, in the structure's order.", "Our list of phases has no other structure of this formula, so none was compared.", "r²SCAN puts the magnetic metals Cr, Fe and Co too low in energy beside many of their compounds, so one that has been made can seem unstable, most of all where that element is among its competing phases. In our tests, the formation energies of CoSb, Co₂P, Zr₂Co, HfCo₂, FeGe, FeSi and Cr₃Si lay about 0.1 to 0.2 eV per atom above measured ones, but those of Pt's alloys with Cr or Fe (CrPt₃, FePt, FePt₃ and Fe₃Pt) lay about as far below.", "r²SCAN can give a metal moments that are too large, or that the real one lacks, and can choose the wrong order."], "values": {"formation_energy_eV_per_atom": -0.238, "energy_above_hull_meV_per_atom": 36, "cohesive_energy_eV_per_atom": 5.15, "band_gap_eV": 0.0, "states_at_fermi_level_per_eV_per_atom": 0.21, "unenhanced_sommerfeld_coefficient_mJ_per_K2_per_mol_of_atoms": 0.5, "density_g_per_cm3": 5.28, "volume_Å3_per_atom": 9.09, "magnetic_order": "antiferromagnetic", "kind_of_order_is_decided_in_this_method": true, "net_moment_μB_per_formula_unit": 0.0, "dimensions_of_bonding": 3, "is_polar": false, "nearest_neighbours_Å": {"B–B": 1.75, "Fe–B": 2.08, "Cr–B": 2.24, "Mg–B": 2.47}, "neighbours": {"Mg": "2 B at 2.47 Å (180° apart), 8 Fe at 2.80 Å and 4 Mg (2 at 2.87 and 2 at 2.96 Å)", "Cr": "12 B (8 at 2.24 and 4 at 2.31 Å), 4 Fe at 2.81 Å and 4 Cr (2 at 2.87 and 2 at 2.96 Å)", "Fe": "6 B (2 at 2.08 and 4 at 2.14 Å), 4 Mg at 2.80 Å, 2 Cr at 2.81 Å and 2 Fe at 2.87 Å", "B1": "2 B at 1.75 Å (115° apart), 4 Fe at 2.14 Å, 2 Cr at 2.31 Å and 1 Mg at 2.47 Å", "B2": "3 B (2 at 1.75 and 1 at 1.76 Å), 2 Fe at 2.08 Å and 4 Cr at 2.24 Å"}, "lowest_mixture_of_other_formulas": [{"formula": "CrFeB2", "space_group": "Amm2", "share_of_atoms": 0.5, "formation_energy_eV_per_atom": -0.347, "structure_is_from": "Alexandria"}, {"formula": "FeB", "space_group": "Cmcm", "share_of_atoms": 0.25, "formation_energy_eV_per_atom": -0.265, "structure_is_from": "the Materials Project"}, {"formula": "MgB2", "space_group": "P6/mmm", "share_of_atoms": 0.188, "formation_energy_eV_per_atom": -0.182, "structure_is_from": "the Materials Project"}, {"formula": "Mg", "share_of_atoms": 0.062}], "energy_above_that_mixture_meV_per_atom": 36}, "structure": {"cell": {"a": 2.868, "b": 2.957, "c": 8.573}, "sites": [["Mg", "1a", 0, 0, 0], ["Cr", "1d", 0.5, 0, 0.5], ["Fe", "2t", 0.5, 0.5, 0.2216], ["B", "2q", 0, 0, 0.2886], ["B", "2r", 0, 0.5, 0.3976]], "relaxed_in": "r²SCAN", "before_relaxation": {"source": "a calculated one, made by putting other elements into a structure from the Materials Project or the Crystallography Open Database and relaxing it with the learned potential PET-OMat", "space_group": "Pmmm", "cell": {"a": 2.885, "b": 2.93, "c": 8.582}, "sites": [["Mg", "1a", 0, 0, 0], ["Cr", "1d", 0.5, 0, 0.5], ["Fe", "2t", 0.5, 0.5, 0.2294], ["B", "2q", 0, 0, 0.2859], ["B", "2r", 0, 0.5, 0.3986]]}}, "notes_on_the_results": {"notes": ["The formation energy is relative to hcp Mg, antiferromagnetic bcc Cr, ferromagnetic bcc Fe and α-rhombohedral B.", "Against the structure on which the magnetic orders were first compared, the lowest one's relaxation shifts atoms by up to 0.04 Å.", "It has no gap, as the valence and conduction bands overlap, by at least 0.46 eV."]}, "run_times": {"relaxation_and_ground_state": ["r²SCAN single point, 18 runs: from 8 s (8 atoms, 432 k-points, light settings) to 32 s (16 atoms, 216 k-points, spin-polarised, light settings) on 4 vCPUs (AMD EPYC), summing to 4.2 min.", "r²SCAN single point, 16 runs (spin-polarised): from 7 s (16 atoms, 240 k-points, light settings) to 15 s (16 atoms, 576 k-points) on 16 vCPUs (AMD EPYC), summing to 2.6 min.", "r²SCAN relaxation, 6 runs (spin-polarised): from 10 s (8 atoms, 432 k-points, 7 steps) to 29 s (16 atoms, 300 k-points, 8 steps) on 16 vCPUs (AMD EPYC), summing to 97 s.", "r²SCAN single point with band energies, 5 runs (16 atoms, 576 k-points, spin-polarised): from 15 s (bands at 28 k-points) to 48 s (bands at 425 k-points) on 16 vCPUs (AMD EPYC), summing to 2.5 min.", "Together these used 2.1 vCPU-hours."]}}